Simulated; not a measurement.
{"formula": "BaSc2S4", "space_group": "Pnma", "property": "Seebeck coefficient against doping and temperature", "of": {"carriers": "electrons"}, "method": {"name": "Boltzmann equation at a constant relaxation time, on HSE06's bands with spin–orbit coupling, as our own script fitted them to its levels and r²SCAN's", "program": "The DFT code and BoltzTraP2 26.3.1", "known_error": "In our only tests with gaps over 1 eV in r²SCAN, on three oxides and TiCoSb, whose gaps reach 2.2 eV, it fell short of all 14 measured coefficients, typically by a third. Our checks add no k-points between the lines that a note describes, so a value can occasionally be off by several times what they show, above all where many bands cross near an edge, as in a supercell."}, "notes": ["Each mass is that of one parabolic band with as many electrons and the same conductivity or Seebeck coefficient.", "The values without an axis are for grains of all orientations side by side.", "While one sign of carrier conducts, the coefficient depends on how the relaxation time changes with energy, and not on its length. The second set of values has scattering in proportion to the density of states, which in doped crystals missed measurements by more, nearly always falling short, and sometimes had the wrong sign.", "The highest power factor is sought among the dopings of 10¹⁷ to 10²¹ per cm³ that give the coefficient the carriers' own sign, and leave the Fermi level within 0.5 eV of the gap.", "Doping only moves the Fermi level in the static crystal's bands, which is crude at 10²¹ per cm³. Phonon drag and polarons are left out, and whether the crystal can be so doped or so heated isn't calculated.", "The remaining notes are on the crystal's structure and ground state.", "The gap in r²SCAN is typically 20 to 30% too narrow, by our tests."], "structure": {"cell": {"a": 11.963, "b": 3.841, "c": 13.92}, "sites": [["Ba", "4c", 0.2404, 0.25, 0.1651], ["Sc", "4c", 0.0626, 0.25, 0.3929], ["Sc", "4c", 0.0776, 0.25, 0.9002], ["S", "4c", 0.0794, 0.25, 0.5746], ["S", "4c", 0.295, 0.25, 0.8503], ["S", "4c", 0.3824, 0.25, 0.5221], ["S", "4c", 0.475, 0.25, 0.2836]], "relaxed_in": "r²SCAN", "starting_structure": "a calculated one from the Alexandria database"}, "values": {"net_doping_per_cm3": [1e+18, 1e+19, 1e+20, 1e+21], "seebeck_coefficient_microvolt_per_K": {"300 K": [-435, -242, -86, -17], "600 K": [-526, -330, -149, -38], "900 K": [-579, -382, -193, -62]}, "seebeck_coefficient_with_scattering_by_density_of_states_microvolt_per_K": {"300 K": [-389, -199, -56, 1], "600 K": [-477, -281, -107, 0], "900 K": [-526, -330, -144, -4]}, "seebeck_coefficient_by_axis_microvolt_per_K": {"a": {"300 K": [-435, -242, -84, -8], "600 K": [-524, -327, -145, -28], "900 K": [-573, -376, -186, -50]}, "b": {"300 K": [-435, -242, -86, -20], "600 K": [-527, -331, -151, -45], "900 K": [-582, -385, -198, -70]}, "c": {"300 K": [-436, -243, -87, -8], "600 K": [-526, -330, -148, -21], "900 K": [-574, -376, -185, -38]}}, "conductivity_over_relaxation_time_1e18_per_ohm_m_s": {"300 K": [0.051, 0.51, 4.9, 33], "600 K": [0.049, 0.49, 4.7, 33], "900 K": [0.047, 0.46, 4.5, 32]}, "conductivity_over_relaxation_time_by_axis_1e18_per_ohm_m_s": {"a": {"300 K": [0.024, 0.24, 2.3, 12], "600 K": [0.023, 0.23, 2.2, 12], "900 K": [0.021, 0.21, 2.0, 12]}, "b": {"300 K": [0.092, 0.92, 8.9, 70], "600 K": [0.089, 0.89, 8.6, 69], "900 K": [0.085, 0.85, 8.3, 66]}, "c": {"300 K": [0.037, 0.36, 3.5, 17], "600 K": [0.035, 0.35, 3.4, 18], "900 K": [0.033, 0.33, 3.2, 18]}}, "fermi_level_above_the_conduction_band_bottom_eV": {"300 K": [-0.07, 0.0, 0.11, 0.49], "600 K": [-0.19, -0.06, 0.09, 0.48], "900 K": [-0.33, -0.15, 0.06, 0.45]}, "conductivity_mass_in_electron_masses": {"300 K": [0.55, 0.56, 0.58, 0.86], "600 K": [0.58, 0.58, 0.6, 0.85], "900 K": [0.6, 0.61, 0.63, 0.88]}, "seebeck_mass_in_electron_masses": {"300 K": [0.64, 0.64, 0.65, 0.55], "600 K": [0.65, 0.65, 0.65, 0.64], "900 K": [0.65, 0.65, 0.65, 0.7]}, "highest_power_factor_over_relaxation_time_1e10_W_per_m_K2_s": {"300 K": 3.9, "600 K": 11, "900 K": 18}, "doping_at_that_power_factor_per_cm3": {"300 K": 4e+19, "600 K": 1e+20, "900 K": 2e+20}, "seebeck_coefficient_at_that_power_factor_microvolt_per_K": {"300 K": -134, "600 K": -139, "900 K": -151}, "gap_of_these_bands_eV": 2.24}, "ground_state": {"method": "r²SCAN", "program": "dft", "energy_above_hull_meV_per_atom": 0, "magnetic_order": "none"}, "notes_on_the_results": {"notes": ["The bands are r²SCAN's, corrected by a fit to HSE06's own levels at 34 k-points. Near the edges the fit misses a point that is left out of it by about 2 meV, on average.", "The bands have a gap of 2.24 eV, against a gap of 1.65 eV in r²SCAN with spin–orbit coupling.", "The sums count the calculated bands' states within 1.2 eV of the band edges, with BoltzTraP2's limit on the Fermi function's argument (fd._FD_XMAX) set to 60. For the second set, our script finds the mean squared velocity at each energy in bins of 0.005 meV, on up to eight randomly shifted k-meshes.", "BoltzTraP2 interpolated the bands from 426 k-points that symmetry leaves distinct, and misses further points near the edges by about 2 meV. The crystal's lattice planes lie up to 13.9 Å apart, so each k-point near a band edge was put on a line of 16 across the zone, at right angles to those planes. As a check, the sums were repeated with lines of half as many, and with a Fourier series that is smoother from one line to the next, each time with other random shifts. That changes the given tables of Seebeck coefficients and conductivities by 5% or less, with a coefficient's size taken as at least 86 μV/K and at most 500."]}, "run_times": {"this_property": ["r²SCAN+SOC single point with band energies, 5 runs (28 atoms, 20 k-points): from 43 s (bands at 14 k-points) to 92 s (bands at 63 k-points) on 16 vCPUs (Intel Xeon), summing to 5.9 min.", "Gaussian-process model of a hybrid's correction to the bands, 3 runs: 1 to 2 s each on 4 vCPUs (AMD EPYC), summing to 5 s.", "HSE06+SOC single point with band energies, 4 runs (28 atoms, 6 k-points, light settings): from 96 s (bands at 6 k-points) to 4.6 min (bands at 9 k-points) on 32 vCPUs (Intel Xeon), summing to 10 min.", "r²SCAN+SOC single point with band energies, 5 runs (28 atoms, 20 k-points, bands at 61 k-points): 93 s to 2.1 min each on 16 vCPUs (Intel Xeon), summing to 9.4 min.", "BoltzTraP2, band interpolation and Boltzmann transport, 3 runs (28 atoms, 22 bands): from 17 s (227 irreducible k-points) to 24 s (426 irreducible k-points) on 4 vCPUs (AMD EPYC), summing to 61 s.", "Together these used 9.7 vCPU-hours."]}}